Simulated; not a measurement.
{"formula": "Ho2Ge2O7", "space_group": "P4_12_12", "property": "relaxed structure and formation energy", "method": {"name": "r²SCAN", "program": "our DFT code", "known_error": "On compounds of trivalent lanthanides with 4f in the core in our tests, it missed measured volumes by 1.5% and five formation enthalpies by 0.1 eV per atom on average. Its competing phases and elements may have used any of our builds. Put on one zero, their energies agreed within 0.13 meV per atom in nine of ten, but about one magnetic run in fifty ended in another state."}, "notes": ["A learned potential took the relaxation's first steps, and DFT finished it. No distortion of lower symmetry was looked for, except any that an order of spins or orbitals brings, so the crystal may be unstable against one.", "The hull is built from a list of measured and predicted phases of these elements, in the same method. Most of those were relaxed by a learned potential and then loosely by DFT, which in a few left the potential's cell as it was.", "A label such as O1 counts that element's sites, in the structure's order.", "A real form can lie above another if it is made at high pressure or temperature. DFT can also misrank two forms, as r²SCAN puts rutile above anatase, and hcp Co above bcc.", "Ho is calculated as trivalent, with its 4f electrons held in the core, so their moment and levels are left out. Its PAW file is pslibrary's, regenerated with an added f projector that was set by agreement with VASP.", "Holding 4f in the core leaves false steps in formation energy from one lanthanide to the next. In our tests against measurement, and relative to La₂O₃, the sesquioxides in plain r²SCAN are bound too weakly by 0.4 eV for each Pr, 0.25 for Nd and 0.1 for Sm, and too strongly by up to 0.1 for Tb to Er and 0.2 for Tm. Gd's and Lu's, with 4f in the valence, are 0.15 and 0.2 too weak on that scale. The steps are smaller in alloys. The energy above the hull mostly cancels these steps. A frozen 4f shell overstates the lanthanides' contraction. In our r²SCAN tests against measured cells, insulators' volumes were typically 2% too large with Pr or Nd and 1 to 2% too small with Dy to Tm, against 0.5% too large with Y, La or Lu.", "The gap in r²SCAN is usually too narrow, but the 4f levels that are left out, above all Pr's and Tb's, can really lie inside a wide gap, and make the real one narrower still."], "values": {"formation_energy_eV_per_atom": -2.878, "energy_above_hull_meV_per_atom": 12, "band_gap_eV": 4.64, "gap_is_direct": true, "least_direct_gap_eV": 4.64, "density_g_per_cm3": 6.87, "volume_Å3_per_atom": 12.9, "magnetic_order_without_4f_moments": "none", "dimensions_of_bonding": 3, "is_polar": false, "nearest_neighbours_Å": {"Ge–O": 1.74, "Ho–O": 2.21}, "neighbours": {"Ho": "7 O at 2.21 to 2.53 Å [1 more O at 3.38 Å]", "Ge": "4 O (2 at 1.74, 1 at 1.77 and 1 at 1.78 Å) [GeO₄ tetrahedron, angles 95 to 125°]", "O1": "2 Ge at 1.77 Å (135° apart)", "O2": "1 Ge at 1.74 Å and 2 Ho at 2.21 and 2.35 Å", "O3": "1 Ge at 1.78 Å and 3 Ho (1 at 2.27, 1 at 2.37 and 1 at 2.53 Å)", "O4": "1 Ge at 1.74 Å and 2 Ho at 2.24 and 2.26 Å"}, "shortest_distances_of_other_pairs_Å": {"Ho–Ge": 3.22, "Ge–Ge": 3.27, "Ho–Ho": 3.58}, "lowest_mixture_of_other_formulas": [{"formula": "Ho2GeO5", "space_group": "P2_1/c", "share_of_atoms": 0.727, "formation_energy_eV_per_atom": -3.221, "structure_is_by_analogy": true}, {"formula": "GeO2", "space_group": "P4_2/mnm", "share_of_atoms": 0.273, "formation_energy_eV_per_atom": -1.818, "structure_is_from": "the Materials Project"}], "energy_above_that_mixture_meV_per_atom": -40}, "structure": {"cell": {"a": 6.778, "c": 12.351}, "sites": [["Ho", "8b", 0.1259, 0.3538, 0.1146], ["Ge", "8b", 0.1001, 0.1518, 0.631], ["O", "4a", 0.804, 0.804, 0], ["O", "8b", 0.0329, 0.0774, 0.8726], ["O", "8b", 0.0639, 0.6622, 0.1788], ["O", "8b", 0.1431, 0.3176, 0.2945]], "relaxed_in": "r²SCAN", "before_relaxation": {"source": "a calculated one from the Materials Project", "space_group": "P4_12_12", "cell": {"a": 6.782, "c": 12.353}, "sites": [["Ho", "8b", 0.1251, 0.3531, 0.1147], ["Ge", "8b", 0.1, 0.1523, 0.6311], ["O", "4a", 0.8032, 0.8032, 0], ["O", "8b", 0.0328, 0.0775, 0.8726], ["O", "8b", 0.064, 0.6614, 0.1788], ["O", "8b", 0.1434, 0.3177, 0.2943]]}}, "notes_on_the_results": {"notes": ["Through its 7 O, Ho shares edges with 5 Ho and 1 Ge, and corners with 5 Ge. Through its 4 O, Ge shares an edge with 1 Ho, and corners with 5 Ho and 1 Ge (Ge–O–Ge 135°).", "The formation energy is relative to hcp Ho (taken without spin, though weak 5d moments would lower that metal by about 20 meV per atom in r²SCAN with 4f frozen), diamond Ge and O₂ molecules.", "The crystal lies 12 meV per atom above another structure of this formula, one from the Materials Project in space group Fd-3m. That structure has a formation energy of −2.890 eV per atom and 10.9 Å³ per atom, and is listed with 22 atoms in its primitive cell. On its own mesh of k-points, that structure's gap is 4.2 eV in r²SCAN.", "The relaxed crystal is itself among the listed phases, one from the Materials Project, and the Materials Project or the COD lists a sample in its space group.", "No moments survive from a start with parallel spins.", "The band gap is direct, at Γ."]}, "run_times": {"relaxation_and_ground_state": ["The learned potential PET-OMat, first guess at the structure, which DFT may not use (44 atoms): 13 s on 4 vCPUs (AMD EPYC).", "Our DFT code, r²SCAN single point (44 atoms, 16 k-points, spin-polarised): 33 s on 4 vCPUs (AMD EPYC).", "Our DFT code, r²SCAN single point (44 atoms, 64 k-points): 15 s on 16 vCPUs (AMD EPYC).", "Our DFT code, r²SCAN relaxation (44 atoms, 16 k-points, 6 steps): 15 s on 16 vCPUs (AMD EPYC).", "Our DFT code, r²SCAN single point with band energies (44 atoms, 16 k-points, bands at 30 k-points): 21 s on 16 vCPUs (AMD EPYC).", "Our DFT code, r²SCAN single point with band energies (44 atoms, 16 k-points, bands at 3 k-points): 28 s on 4 vCPUs (AMD EPYC).", "Together these used 19 vCPU-minutes."]}}